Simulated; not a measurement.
{"formula": "Ba6RhF", "space_group": "C2/m", "property": "Bader charges", "method": {"name": "r²SCAN+rVV10, with Bader's analysis of the density", "program": "our DFT code", "known_error": "In our tests on over 100 crystals, our DFT code's and VASP's mean charges of an element differed by 0.01 e in the median, and by about 0.3 e at most, in perchlorates, where our DFT code's match a calculation with all the electrons."}, "notes": ["Sites are numbered by element in the order of the structure's list, and are given only where an element's atoms differ by 0.05 e or more.", "A Bader charge is not an oxidation state: in a salt it's usually smaller, and in an alloy it also counts how the atoms share the space.", "Our own script averages the atoms' charges, and gives any maximum of the density on a bond between two like atoms of a non-metal or metalloid to those atoms.", "Electrons between the atoms, as in an electride, count as an atom's unless the density has a maximum there."], "caution": "The crystal's structure or ground state is in some doubt; see the notes after the results.", "structure": {"cell": {"a": 7.704, "b": 13.195, "c": 7.678, "beta": 111.8}, "sites": [["Ba", "4i", 0.2392, 0, 0.7549], ["Ba", "8j", 0.238, 0.3483, 0.7422], ["Rh", "2a", 0, 0, 0], ["F", "2d", 0, 0.5, 0.5]], "relaxed_in": "r²SCAN+rVV10", "starting_structure": "a calculated one from the Alexandria database"}, "values": {"mean_charges_e": {"Ba": 0.51, "Rh": -2.15, "F": -0.93}, "charges_of_unlike_sites_e": {"Ba1": 0.35, "Ba2": 0.6}, "mean_basin_volumes_Å3": {"Ba": 49.8, "Rh": 45.7, "F": 17.8}}, "ground_state": {"method": "r²SCAN+rVV10", "program": "our DFT code", "energy_above_hull_meV_per_atom": 83, "magnetic_order": "ferromagnetic"}, "notes_on_the_results": {"notes": ["The remaining notes are on the crystal's structure and ground state.", "DFT often gives a metal weak moments that the real one lacks, so this one's may not be real."]}, "run_times": {"this_property": ["Our DFT code, r²SCAN+rVV10 single point with Bader charges (8 atoms, 256 k-points, spin-polarised): 6.6 min on 16 vCPUs (AMD EPYC)."]}}